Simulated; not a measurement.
{"formula": "Rb2CuMnBr6", "space_group": "I4/mmm", "property": "magnetic ground state among collinear orders", "method": {"name": "r²SCAN+U+rVV10 (U = 1.7 eV on Mn)", "program": "dft", "known_error": "On oxides and halides with a U in our tests, it told rightly whether a magnet has a net moment or is an antiferromagnet in 158 of 184, missed measured ordered moments by 0.3 μB on average, and gave an order to 10 of 11 that really have none. Its competing phases and elements may have used any of our builds. Put on one zero, their energies agreed within 0.13 meV per atom in nine of ten, but about one magnetic run in fifty ended in another state."}, "notes": ["The moments are spins alone, and a site's is that within a sphere whose radius is about 0.4 of its atom's shortest bond.", "A label such as Br2 counts that element's sites, in the structure's order.", "The polarisation is averaged over about 0.1 eV.", "r²SCAN binds monovalent Cu in halides too weakly against divalent Cu and the metal, by 0.3 to 0.5 eV for each Cu atom in our tests against measurement. So it makes the real CuCl, CuBr and CuI unstable, and halides with less Cu too stable."], "caution": "Some of these results are doubtful; see the notes after them.", "structure": {"cell": {"a": 7.288, "c": 10.806}, "sites": [["Rb", "4d", 0, 0.5, 0.25], ["Cu", "2a", 0, 0, 0], ["Mn", "2b", 0, 0, 0.5], ["Br", "4e", 0, 0, 0.2651], ["Br", "8h", 0.2393, 0.2393, 0]], "relaxed_in": "r²SCAN+U+rVV10 (U = 1.7 eV on Mn)", "starting_structure": "a calculated one from the Alexandria database"}, "values": {"magnetic_order": "ferrimagnetic", "kind_of_order_is_decided_in_this_method": true, "net_moment_μB_per_formula_unit": 4.0, "magnetisation_T": 0.16, "site_moments_μB": {"Cu": -0.4, "Mn": 4.35, "Br2": -0.05}, "spin_polarisation_at_fermi_level_percent": 100, "whole_band_gap_of_the_insulating_spin_eV": 3.42, "list_of_orders_from_another_structure_or_filling": [{"order": "parallel spins on Mn with Cu opposed", "energy_meV_per_magnetic_atom": 0}, {"order": "spins opposed in 1/4 of the Mn–Mn pairs at 7.35 Å and half at 7.40 Å", "energy_meV_per_magnetic_atom": 51}, {"order": "spins opposed in half of the Mn–Mn pairs at 7.35 Å and all at 7.40 Å (0.3 μB on Cu)", "energy_meV_per_magnetic_atom": 104}, {"order": "spins opposed in half of the Mn–Mn pairs at 7.35 Å and half at 7.40 Å (0.3 μB on Cu)", "energy_meV_per_magnetic_atom": 160}, {"order": "spins opposed in all of the Mn–Mn pairs at 7.35 Å and none at 7.40 Å (0.2 μB on Cu)", "energy_meV_per_magnetic_atom": 165}]}, "ground_state": {"method": "r²SCAN+U+rVV10", "program": "dft", "energy_above_hull_meV_per_atom": 19}, "notes_on_the_results": {"notes": ["By their coarse meshes of k-points, the list's energies can be several meV off.", "The runs in the list of orders had another structure, spin state or filling of the orbitals than the ground state, so their energies don't measure the coupling of its spins.", "The crystal's relaxation moved far from the starting structure.", "The pairs that Br bridges at over 140° are Cu–Br–Mn at 5.15 Å (180°) and 5.40 Å (180°), all opposed.", "This is the lowest state found from eight collinear starts. The list's distances and energies, per Mn, are from rougher runs with fewer k-points, on the structure to which parallel spins first relaxed. With the two compared states relaxed and with the full k-points, the best other state of short period whose large spins aren't parallel (spins opposed in half of the pairs at 7.35 Å and all at 7.40 Å) lies 14.1 meV per Mn higher. An order that turns over less often, as with two layers up and two down, or unevenly, as with one spin in four, lies closer to parallel spins, at +6.6 meV per Mn with the full k-points, but isn't counted as the best other state. The gap depends on the magnetic order: on the k-points of the final runs in r²SCAN+U+rVV10, an order with opposed spins at +14.1 meV per Mn has a gap of about 0.7 eV, where the given order has none. The list leaves out further states, from +173 up.", "Parallel spins gain 23 meV per Mn by a distortion that changes the crystal's symmetry, to which an opposed order led, and the comparison allows for that.", "The electrons with a U may settle in several states, and this is the lowest that a search found in this cell.", "It is a half-metal, with its gap in the minority spin.", "The crystal comes out as a metal with its U, which suits insulators: a U favours moments, and an order of charges or orbitals that would open a gap can be missed."]}}